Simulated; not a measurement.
{"formula": "SbClF8", "space_group": "P-1", "property": "Mössbauer parameters", "of": {"nucleus": "121Sb"}, "method": {"name": "r²SCAN+rVV10", "program": "dft", "known_error": "In our tests its isomer shifts missed 16 measured ones by 0.5 mm/s on average, and its quadrupole couplings missed 83 measured ones of various elements, three of them Sb's, by 10% in the median."}, "notes": ["The parameters are for atoms at rest. Velocities are for the γ ray of 37.13 keV. The coupling is eQVzz, for the ground level's tabulated quadrupole moment Q of −543 mb (Stone, IAEA, INDC(NDS)-0833, 2021). A site's number counts its element's sites in the structure's order.", "The isomer shift is against InSb, from the density at the nucleus by a straight line that is fitted to the measured shifts of 16 sites. In our tests that line put InSb itself at +0.47 mm/s, and not at zero. How well it ranks similar crystals hasn't been tested.", "Spin–orbit coupling is left out, which can move the gradients at and beside Sb. In our tests it moved some heavy elements' by next to nothing, and Bi's in Bi₂Se₃ by over half.", "The remaining notes are on the crystal's structure and ground state.", "In a crystal of molecules, the gap in r²SCAN+rVV10 was typically 35 to 45% narrower than by G₀W₀ in our tests."], "structure": {"cell": {"a": 4.982, "b": 5.501, "c": 10.274, "alpha": 91.58, "beta": 95.82, "gamma": 92.94}, "sites": [["Sb", "1a", 0, 0, 0], ["Sb", "1b", 0, 0, 0.5], ["Cl", "2i", 0.427, 0.3983, 0.2526], ["F", "2i", 0.1122, 0.7263, 0.4114], ["F", "2i", 0.1238, 0.2108, 0.3679], ["F", "2i", 0.1808, 0.841, 0.1394], ["F", "2i", 0.178, 0.3092, 0.0632], ["F", "2i", 0.2801, 0.9433, 0.8957], ["F", "2i", 0.3361, 0.0369, 0.6017], ["F", "2i", 0.3722, 0.4646, 0.8346], ["F", "2i", 0.398, 0.5399, 0.612]], "relaxed_in": "r²SCAN+rVV10", "starting_structure": "a calculated one from the Materials Project"}, "values": {"sites": {"Sb1": {"isomer_shift_mm_per_s": 9.79, "quadrupole_coupling_mm_per_s": -5.85, "Vzz_1e21_V_per_m2": 13.3, "asymmetry": 0.06, "Vzz_axis": "towards a neighbouring F"}, "Sb2": {"isomer_shift_mm_per_s": 9.83, "quadrupole_coupling_mm_per_s": -5.77, "Vzz_1e21_V_per_m2": 13.2, "asymmetry": 0.09, "Vzz_axis": "towards a neighbouring F"}}, "mean_isomer_shift_mm_per_s": 9.81}, "ground_state": {"method": "r²SCAN+rVV10", "program": "dft", "energy_above_hull_meV_per_atom": 0, "magnetic_order": "none"}, "notes_on_the_results": {"notes": ["By Löwdin's projections, Sb1's valence shell holds 0.88 s and 1.46 p electrons, of which the p orbital along the axis of Vzz holds 0.49 electrons, and the two across it 0.48 each on average; Sb2's valence shell holds 0.88 s and 1.46 p electrons, of which the p orbital along the axis of Vzz holds 0.49 electrons, and the two across it 0.48 each on average. These counts move charge from anions to cations, so they compare only between sites with like neighbours, and to about 0.03 electron. In our tests an imbalance of under 0.2 electron followed the gradient poorly. In a few test crystals an s electron was worth about −19 mm/s of shift, and a p electron +1."]}, "run_times": {"this_property": ["r²SCAN+rVV10 single point with electric field gradients (20 atoms, 144 k-points): 15 s on 16 vCPUs (AMD EPYC).", "r²SCAN+rVV10 single point (20 atoms, 144 k-points): 22 s on 16 vCPUs (AMD EPYC).", "Together these used 9.9 vCPU-minutes."]}}